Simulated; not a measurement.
{"material": "amorphous SiO₂/largely crystalline HfO₂ with an oxide layer of Gd, at 3.6×10¹⁴ cations/cm²", "family": "thinner and thicker dipole layers between amorphous silica and largely crystalline hafnia", "design": {"dopant": "Gd", "codopant": null, "share": 50, "cations": 4}, "added_cations_1e14_per_cm2": {"Gd": 3.63}, "method": "Learned potentials made this structure. NEP89 quenched the two films, and PET-MAD relaxed them, and then, with every mass set to 25 u, melted the middle of the stack at 5000 K, held it at 3200 K for 4.5 ps, cooled it to 1400 K in 9 ps and then to 100 K, and relaxed it. r²SCAN in VASP at 420 eV (PAW, Γ point, dipole correction) then relaxed it for up to 12 steps, towards 0.12 eV/Å. Atoms tagged 0 stayed where the potentials put them, and those tagged 2 moved as one body. A threshold shift is the vacuum step of a blank, which is the same stack with a layer of HfO₂, less this stack's. The learned potential is poor for open 4f shells, so it melted Y in place of Gd, and only the DFT relaxation tells the two apart. There Gd is trivalent, with its 4f electrons held in the core, so their levels are left out of the gap. Our DFT code has no PAW file of Eu, Gd or Yb with 4f in the core, so VASP calculated these cells. The undoped ones are our DFT code's. The blank's layer has as many cations as this one. What HSE06 adds to the blank is taken from a blank with eight. No cell was tested for whether bonds still join the silica to the hafnia.", "check_against_measurements": "At this dose the method failed its check. With La, Al and Y, mean shifts from the blank were 0.165 V off, where predicting no shift gives 0.166, though the three came out in the measured order. From the stack with no layer, which wasn't the check's zero, they were 0.05 V off. The measured values were interpolated or scaled from other doses, and the other elements and quantities are unchecked at this one. Measured with Gd alone, in other stacks: about −0.35 V from a cap of unknown dose, though +0.11 V without the gate's silicon overlayer (Caraveo-Frescas et al., Applied Physics Letters, 2012).", "limits": "There is no silicon channel, gate metal or fixed charge, and the layer was put at the interface by hand. The potentials have no explicit long-range electrostatics. PET-MAD's energies favour large dipoles more than r²SCAN's do, so it probably exaggerates differences between layers. The slab's free faces can set its gap. The melt's height is fixed by an assumed volume for each oxide, which the added thickness mostly repeats.", "note": "This is one small glass. Its step scatters from glass to glass by 0.6 to 1.2 V, depending on the layer, so only the mean of many is a prediction. A state's shares are of its weight inside VASP's PAW spheres, and another division would give other shares.", "zero_of_the_shifts": "The blank only adds HfO₂ to HfO₂, which should shift nothing, yet its vacuum step lies 0.21 ± 0.05 V from that of the stack with no layer, for an unknown cause. So the zero of these shifts is unsure by about that much, and those from the blank were mostly more negative than the measured ones.", "threshold_shift_of_all_cells_V": {"mean": -0.266, "standard_error": 0.08, "cells": 127, "mean_from_the_stack_with_no_layer": -0.051}, "r2SCAN": {"vacuum_step_hafnia_less_silica_eV": -1.728, "slab_gap_eV": 4.03, "highest_filled_state_shares": {"O": 0.93, "Si": 0.01, "Hf": 0.01, "Gd": 0.05}, "lowest_empty_state_shares": {"O": 0.15, "Si": 0.0, "Hf": 0.85, "Gd": 0.0}, "threshold_shift_V": 0.608, "largest_force_left_eV_per_angstrom": 0.332, "dopants": {"Gd": {"effective_coordination_number": 5.29, "oxygen_bond_angstrom": 2.277, "share_of_its_oxygens_on_Si": 0.39, "share_of_its_oxygens_on_Hf": 0.61}}, "Si_O_Si_bridges": 44, "oxygens_on_one_Si": 8, "O_O_bonds": 0}, "HSE06_on_that_structure": {"slab_gap_eV": 5.142}, "structure_from_the_learned_potentials": {"cell_angstrom": [10.5, 10.5, 28.0], "elements": "O O O O Si O O Si O O O Si O O Si O O Si O O O O O O O O O O Si O Si O Si O O Si O Si O O O O Si O Si O O Si O O Si Si Si O O Si O O O O O Si Si O Si Si O Si Si Si O O O O O O O O O O O Hf Hf O Hf Hf O O O O O O O O O O O O O Hf O Hf O Hf O O O Hf O O O O Hf O O O O O Hf O Hf O Hf Hf Hf Hf Hf Hf Hf Hf O O O Hf Hf O O Hf O O O Hf O Hf O O Gd O Gd O O Gd O Gd", "tags": "1011110101001111001100110100100110001000100101010101011100000001010010011121111122212121112221212222221212111222111122121121111121221222222211121111111111", "positions_angstrom": [[3.825, 3.444, 11.77], [8.316, 8.392, 5.529], [5.176, 5.55, 12.484], [2.543, 1.188, 12.234], [3.948, 1.812, 11.647], [0.583, 5.967, 12.702], [6.318, 6.711, 5.35], [6.784, 0.729, 11.724], [1.421, 1.264, 5.604], [6.189, 10.469, 10.43], [6.534, 1.057, 6.029], [5.37, 5.598, 6.042], [3.776, 9.375, 10.276], [4.189, 5.35, 9.878], [9.117, 9.481, 11.494], [0.424, 2.515, 12.601], [9.181, 1.003, 5.67], [1.27, 0.757, 8.901], [7.84, 10.121, 12.328], [8.003, 4.657, 12.474], [0.269, 9.429, 5.805], [5.67, 9.144, 5.837], [9.678, 8.06, 12.037], [3.092, 7.526, 8.775], [2.613, 5.385, 7.645], [7.678, 2.05, 11.608], [7.86, 4.992, 8.206], [8.038, 2.604, 7.387], [4.921, 4.675, 11.196], [3.978, 0.631, 5.805], [2.709, 4.539, 6.261], [9.786, 6.127, 10.187], [2.414, 8.523, 9.844], [3.137, 3.019, 6.558], [5.168, 0.045, 8.102], [8.206, 8.943, 8.429], [1.104, 1.763, 10.118], [0.126, 0.5, 6.188], [1.202, 4.577, 5.668], [2.591, 0.856, 7.974], [5.332, 1.292, 12.49], [9.595, 8.329, 7.85], [6.825, 8.054, 6.111], [6.247, 3.931, 10.622], [2.78, 1.459, 6.473], [4.14, 1.444, 10.1], [8.992, 4.563, 5.867], [0.132, 6.87, 11.393], [10.44, 6.802, 5.876], [4.624, 8.802, 16.831], [10.389, 5.257, 6.349], [0.893, 1.329, 11.69], [3.793, 6.082, 8.486], [10.383, 0.037, 11.642], [8.916, 3.733, 10.087], [5.828, 8.839, 15.572], [3.939, 5.173, 5.373], [8.042, 10.459, 7.864], [7.034, 8.044, 7.74], [0.086, 0.824, 7.8], [4.993, 6.322, 7.442], [9.786, 8.22, 6.235], [7.77, 4.099, 6.857], [8.51, 9.123, 10.01], [9.235, 4.966, 9.076], [4.768, 0.007, 9.653], [6.305, 4.276, 6.198], [5.329, 0.082, 6.479], [7.758, 3.666, 11.264], [7.97, 1.132, 6.752], [10.423, 5.112, 7.984], [1.376, 9.696, 9.4], [2.08, 8.945, 16.992], [9.844, 3.536, 19.002], [5.653, 7.054, 22.596], [9.832, 5.481, 16.92], [4.506, 3.459, 18.887], [7.169, 1.504, 16.74], [4.52, 10.482, 18.992], [1.899, 6.542, 15.58], [8.416, 1.803, 20.833], [1.696, 8.8, 22.222], [4.282, 0.051, 21.123], [4.604, 1.67, 16.988], [9.53, 3.553, 21.123], [5.834, 5.317, 18.399], [5.694, 5.298, 20.64], [7.134, 8.883, 16.676], [7.06, 7.108, 18.672], [4.224, 5.305, 17.029], [8.095, 7.049, 22.648], [2.843, 0.051, 22.646], [3.167, 5.301, 20.834], [7.075, 10.487, 18.797], [0.402, 7.053, 22.594], [1.736, 3.823, 18.129], [5.653, 3.55, 22.598], [0.446, 8.799, 20.637], [2.844, 3.55, 22.65], [1.695, 5.3, 22.222], [8.095, 0.05, 22.646], [6.948, 8.8, 22.223], [0.422, 4.165, 14.874], [1.696, 1.798, 22.222], [9.743, 1.656, 16.985], [0.444, 5.301, 20.636], [7.091, 5.524, 16.79], [0.616, 8.78, 18.496], [4.507, 7.134, 18.912], [3.166, 1.802, 20.834], [8.418, 8.8, 20.833], [8.415, 5.302, 20.832], [8.461, 7.038, 17.071], [1.759, 6.892, 18.437], [8.76, 6.74, 15.002], [9.689, 8.842, 17.032], [8.094, 3.552, 22.65], [5.694, 1.793, 20.64], [3.138, 7.107, 17.008], [0.443, 1.792, 20.638], [3.366, 3.37, 17.015], [6.995, 3.555, 18.457], [6.946, 1.799, 22.224], [5.902, 8.737, 18.59], [3.156, 0.059, 17.496], [0.434, 5.285, 18.57], [0.59, 1.868, 18.446], [0.142, 6.036, 14.735], [4.281, 3.552, 21.126], [5.99, 1.812, 18.512], [2.844, 7.05, 22.648], [5.694, 8.798, 20.64], [1.743, 0.065, 18.894], [9.532, 0.052, 21.121], [6.947, 5.3, 22.224], [3.166, 8.801, 20.833], [0.403, 3.553, 22.592], [4.282, 7.053, 21.123], [5.654, 0.052, 22.596], [0.403, 0.051, 22.594], [9.772, 0.049, 18.989], [8.516, 0.05, 17.367], [3.57, 3.152, 14.997], [9.532, 7.051, 21.121], [9.751, 7.091, 18.963], [1.53, 7.591, 10.855], [8.32, 3.529, 16.626], [6.921, 3.559, 14.937], [6.793, 5.611, 14.04], [5.764, 7.447, 14.85], [2.076, 1.667, 16.986], [1.946, 3.669, 13.503], [5.668, 10.237, 14.859], [5.587, 1.902, 14.927]]}, "structure_after_r2SCAN": {"cell_angstrom": [10.5, 10.5, 28.0], "elements": "O O O O Si O O Si O O O Si O O Si O O Si O O O O O O O O O O Si O Si O Si O O Si O Si O O O O Si O Si O O Si O O Si Si Si O O Si O O O O O Si Si O Si Si O Si Si Si O O O O O O O O O O O Hf Hf O Hf Hf O O O O O O O O O O O O O Hf O Hf O Hf O O O Hf O O O O Hf O O O O O Hf O Hf O Hf Hf Hf Hf Hf Hf Hf Hf O O O Hf Hf O O Hf O O O Hf O Hf O O Gd O Gd O O Gd O Gd", "tags": "1011110101001111001100110100100110001000100101010101011100000001010010011121111122212121112221212222221212111222111122121121111121221222222211121111111111", "positions_angstrom": [[3.676, 3.386, 11.677], [8.316, 8.392, 5.529], [4.881, 5.542, 12.385], [2.475, 1.043, 12.14], [3.828, 1.763, 11.567], [0.438, 5.964, 12.611], [6.318, 6.711, 5.35], [6.734, 0.778, 11.723], [1.421, 1.264, 5.604], [6.184, 10.527, 10.408], [6.534, 1.057, 6.029], [5.37, 5.598, 6.042], [3.797, 9.354, 10.287], [4.125, 5.26, 9.814], [9.041, 9.505, 11.494], [0.387, 2.498, 12.557], [9.181, 1.003, 5.67], [1.27, 0.757, 8.901], [7.77, 10.146, 12.342], [7.886, 4.771, 12.454], [0.269, 9.429, 5.805], [5.67, 9.144, 5.837], [9.618, 8.081, 12.028], [3.1, 7.52, 8.798], [2.613, 5.385, 7.645], [7.644, 2.094, 11.651], [7.86, 4.992, 8.206], [8.038, 2.604, 7.387], [4.784, 4.59, 11.138], [3.978, 0.631, 5.805], [2.709, 4.539, 6.261], [9.732, 6.19, 10.126], [2.421, 8.526, 9.856], [3.137, 3.019, 6.558], [5.168, 0.045, 8.102], [8.206, 8.943, 8.429], [1.049, 1.774, 10.1], [0.126, 0.5, 6.188], [1.202, 4.577, 5.668], [2.591, 0.856, 7.974], [5.238, 1.33, 12.396], [9.595, 8.329, 7.85], [6.825, 8.054, 6.111], [6.164, 3.891, 10.648], [2.78, 1.459, 6.473], [4.075, 1.425, 10.027], [8.992, 4.563, 5.867], [0.065, 6.922, 11.328], [10.44, 6.802, 5.876], [4.068, 8.9, 16.574], [10.389, 5.257, 6.349], [0.851, 1.298, 11.664], [3.793, 6.082, 8.486], [10.312, 0.037, 11.62], [8.885, 3.778, 10.134], [5.28, 8.911, 15.334], [3.939, 5.173, 5.373], [8.042, 10.459, 7.864], [7.034, 8.044, 7.74], [0.086, 0.824, 7.8], [4.993, 6.322, 7.442], [9.786, 8.22, 6.235], [7.77, 4.099, 6.857], [8.457, 9.125, 10.014], [9.235, 4.966, 9.076], [4.761, 0.0, 9.64], [6.305, 4.276, 6.198], [5.329, 0.082, 6.479], [7.695, 3.709, 11.286], [7.97, 1.132, 6.752], [10.423, 5.112, 7.984], [1.394, 9.708, 9.42], [1.538, 8.998, 16.76], [9.255, 3.603, 18.686], [5.051, 7.118, 22.294], [9.319, 5.581, 16.639], [3.918, 3.506, 18.632], [6.628, 1.568, 16.531], [3.933, 10.541, 18.717], [1.406, 6.581, 15.374], [7.814, 1.866, 20.532], [1.094, 8.863, 21.921], [3.68, 0.115, 20.821], [4.041, 1.723, 16.759], [8.927, 3.616, 20.821], [5.291, 5.401, 18.118], [5.092, 5.361, 20.338], [6.587, 8.946, 16.439], [6.47, 7.183, 18.403], [3.674, 5.38, 16.82], [7.493, 7.112, 22.347], [2.241, 0.114, 22.345], [2.565, 5.365, 20.533], [6.501, 10.543, 18.546], [-0.2, 7.116, 22.293], [1.159, 3.887, 17.88], [5.051, 3.614, 22.296], [-0.157, 8.862, 20.336], [2.241, 3.614, 22.348], [1.093, 5.364, 21.92], [7.492, 0.114, 22.345], [6.346, 8.863, 21.922], [-0.001, 4.233, 14.701], [1.094, 1.862, 21.921], [9.223, 1.658, 16.703], [-0.158, 5.365, 20.334], [6.574, 5.613, 16.519], [0.059, 8.847, 18.22], [3.918, 7.232, 18.637], [2.564, 1.866, 20.532], [7.816, 8.864, 20.532], [7.813, 5.365, 20.531], [7.923, 7.13, 16.839], [1.182, 6.958, 18.172], [8.292, 6.905, 14.804], [9.144, 8.916, 16.782], [7.492, 3.616, 22.348], [5.092, 1.856, 20.339], [2.616, 7.19, 16.795], [-0.159, 1.855, 20.337], [2.818, 3.436, 16.811], [6.38, 3.632, 18.166], [6.344, 1.862, 21.923], [5.331, 8.82, 18.32], [2.585, 0.133, 17.224], [-0.109, 5.356, 18.298], [0.032, 1.934, 18.161], [-0.352, 6.078, 14.567], [3.679, 3.615, 20.825], [5.422, 1.867, 18.255], [2.241, 7.114, 22.346], [5.092, 8.862, 20.338], [1.154, 0.138, 18.598], [8.93, 0.115, 20.819], [6.344, 5.364, 21.923], [2.564, 8.864, 20.531], [-0.199, 3.616, 22.29], [3.679, 7.116, 20.822], [5.052, 0.115, 22.294], [-0.2, 0.114, 22.293], [9.187, 0.113, 18.72], [7.955, 0.103, 17.113], [3.162, 3.319, 14.834], [8.93, 7.115, 20.819], [9.165, 7.145, 18.68], [1.494, 7.603, 10.844], [7.866, 3.57, 16.413], [6.507, 3.632, 14.71], [6.435, 5.725, 13.929], [5.195, 7.509, 14.64], [1.534, 1.756, 16.737], [1.653, 3.989, 13.326], [5.172, 10.304, 14.613], [5.133, 2.006, 14.747]]}, "run_times": ["melt and quench of 2 cells with the learned potential PET-MAD, 64 runs (154 atoms): 1,945 to 4,539 s each on 4 vCPUs (AMD EPYC, Intel Xeon).", "r²SCAN relaxation in VASP, 128 runs (154 atoms): 628 to 22,147 s each on 16 vCPUs (AMD EPYC, Intel Xeon).", "HSE06 single point in VASP, 4 runs (154 atoms): 990 to 1,889 s each on 16 vCPUs (AMD EPYC)."]}